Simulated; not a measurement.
{"material": "β-Al₀.₅In₀.₂₅Ga₁.₂₅O₃/β-Al₀.₅In₀.₅GaO₃ on β-Ga₂O₃(010)", "family": "junctions of β-Ga₂O₃'s alloys", "design": {"substrate": "beta-Ga2O3", "face": "010", "first": "beta-Al0.5In0.25Ga1.25O3", "second": "beta-Al0.5In0.5GaO3"}, "junction": "β-Al₀.₅In₀.₂₅Ga₁.₂₅O₃/β-Al₀.₅In₀.₅GaO₃ on β-Ga₂O₃(010)", "structure": "β-gallia", "substrate": "β-Ga₂O₃", "face": "(010)", "method": {"program": "dft", "version": "0.2.0 for most permittivities and relaxations of superlattices", "settings": "PAW at 520 eV. Each layer is relaxed in r²SCAN as a strained bulk crystal. Its band edges are those of a dielectric-dependent hybrid, which is PBE0 with its share of exact exchange set once to the inverse of the layer's electronic permittivity in r²SCAN. r²SCAN adds the shifts from a finer k-mesh and from spin–orbit coupling. The potentials at the atoms of an r²SCAN superlattice line up the two layers, whose middles are held while the interfaces relax, and the barriers are the mean of its two interfaces'."}, "check_against_measurements": {"summary": "The barrier for electrons was compared with 10 measured junctions of β-(Al,Ga)₂O₃ on β-Ga₂O₃ (Bhuiyan et al., 2020, 2021 and 2023; Wakabayashi et al., 2018), each a valence offset from photoemission plus measured gaps, with up to 52% Al, which was rounded to eighths. Its mean error was 0.07 eV in a value and 0.12 eV in a change between two junctions, but nine of the ten come from one laboratory and are uncertain by 0.15 to 0.2 eV, and four are on (100), which isn't offered here since its calculated value depends by up to 0.2 eV on where the alloy's cell is cut. The barrier for holes, on which the type of alignment rests, failed its check, and the face's effect, alloys with In or more Al, other substrates and the gaps are unchecked.", "properties": {"barrier for electrons": {"bar": "met", "least_change_taken_as_resolved": "0.2 eV"}}, "failed": {"barrier for holes": "an error in a change of 0.133 eV, against a bar of 0.06 and 0.125 for predicting no change"}}, "warnings": "An alloy is one small ordered cell, the interfaces are undoped, and the atoms don't vibrate. Whether a layer could be grown, or would relax its strain, separate or take another structure, is untested.", "definitions": "The barrier for electrons is the second layer's conduction edge less the first's, and that for holes is the first's valence edge less the second's. Of the four methods, the last is the result, and the only one that the check against measurements speaks of. The substrate only sets the lattice in the plane. Strain is positive under tension, against a lattice that in an alloy is interpolated linearly between calculated ones.", "barriers_from_the_first_layer_into_the_second_eV": {"r²SCAN": {"electrons": -0.313, "holes": -0.098}, "HSE06": {"electrons": -0.329, "holes": -0.111}, "dielectric-dependent hybrid": {"electrons": -0.346, "holes": -0.135}, "that hybrid with spin–orbit coupling": {"electrons": -0.346, "holes": -0.134}}, "calculated_alignment": "straddling (type I)", "layers": [{"material": "β-Al₀.₅In₀.₂₅Ga₁.₂₅O₃", "is_an_ordered_model_of_an_alloy": true, "strains_along_the_cell_vectors_in_the_plane_percent": [-0.09, -0.57], "principal_strains_in_the_plane_percent": [-0.87, 0.04], "strain_along_the_growth_percent": 0.02, "mean_bonds_A": {"In–O": 2.13, "Ga–O": 1.994, "Al–O": 1.953, "Ga–O in tetrahedra": 1.843}, "electronic_permittivity_r2scan": 3.59, "share_of_exact_exchange": 0.279, "orbitals_of_the_edges_r2scan": {"valence": {"O 2p": 0.983, "Ga 3d": 0.01}, "conduction": {"O 2s": 0.295, "O 2p": 0.065, "In 5s": 0.134, "Ga 4s": 0.417, "Ga 4p": 0.007, "Al 3s": 0.076}}, "gap_eV": {"r²SCAN": 3.052, "HSE06": 4.154, "dielectric-dependent hybrid": 5.17, "that hybrid with spin–orbit coupling": 5.172}, "structure_before_relaxing_A": {"symbols": ["O", "O", "O", "O", "O", "O", "O", "O", "O", "O", "O", "O", "In", "Ga", "Al", "Al", "Ga", "Ga", "Ga", "Ga"], "cell": [[5.809, 0.0, 0.0], [-2.925066, 11.899769, 0.0], [0.0, 0.0, 3.061664]], "positions": [[0.156354, 1.963462, 0.0], [2.764431, 2.05866, 0.0], [0.04208, 5.902285, 0.0], [2.841854, 5.997484, 0.0], [0.119503, 9.841109, 0.0], [2.72758, 9.936307, 0.0], [4.304387, 0.047599, 1.530832], [1.582036, 3.891225, 1.530832], [4.190113, 3.986423, 1.530832], [-1.306179, 7.913346, 1.530832], [1.301898, 8.008545, 1.530832], [-1.420453, 11.85217, 1.530832], [2.990452, 4.045922, 0.0], [-0.106518, 7.853848, 0.0], [1.356015, 1.903963, 1.530832], [1.527919, 9.995806, 1.530832], [4.354899, 1.070979, 0.0], [-1.470965, 10.82879, 0.0], [-0.008432, 4.878905, 1.530832], [2.892366, 7.020864, 1.530832]]}, "structure_after_relaxing_A": {"symbols": ["O", "O", "O", "O", "O", "O", "O", "O", "O", "O", "O", "O", "In", "Ga", "Al", "Al", "Ga", "Ga", "Ga", "Ga"], "cell": [[5.809, 0.0, 0.0], [-2.925066, 11.899769, 0.0], [0.0, 0.0, 3.05456]], "positions": [[0.168385, 1.797324, 0.0], [2.676492, 1.885852, -0.0], [0.101921, 5.971237, 0.0], [2.877726, 6.171885, 0.0], [0.150433, 9.895926, 0.0], [2.669396, 9.965384, -0.0], [4.296772, -0.034279, 1.52728], [1.455451, 3.747541, 1.52728], [4.353559, 3.930125, 1.52728], [-1.253435, 7.993791, 1.52728], [1.32142, 8.135084, 1.52728], [-1.465268, 11.826203, 1.52728], [2.962208, 4.046652, -0.0], [-0.058073, 7.921743, 0.0], [1.294874, 1.770727, 1.52728], [1.508386, 10.041201, 1.52728], [4.322955, 0.992035, -0.0], [-1.496774, 10.805532, -0.0], [0.034747, 4.939457, 1.52728], [2.918167, 7.19427, 1.52728]]}}, {"material": "β-Al₀.₅In₀.₅GaO₃", "is_an_ordered_model_of_an_alloy": true, "strains_along_the_cell_vectors_in_the_plane_percent": [-0.99, -2.02], "principal_strains_in_the_plane_percent": [-2.65, -0.72], "strain_along_the_growth_percent": 1.16, "mean_bonds_A": {"In–O": 2.128, "Al–O": 1.963, "Ga–O in tetrahedra": 1.84}, "electronic_permittivity_r2scan": 3.62, "share_of_exact_exchange": 0.276, "orbitals_of_the_edges_r2scan": {"valence": {"O 2p": 0.985, "Ga 3d": 0.01}, "conduction": {"O 2s": 0.281, "O 2p": 0.092, "In 5s": 0.213, "In 5p": 0.013, "Al 3s": 0.073, "Ga 4s": 0.316, "Ga 4p": 0.01}}, "gap_eV": {"r²SCAN": 2.641, "HSE06": 3.714, "dielectric-dependent hybrid": 4.69, "that hybrid with spin–orbit coupling": 4.691}, "structure_before_relaxing_A": {"symbols": ["O", "O", "O", "O", "O", "O", "O", "O", "O", "O", "O", "O", "In", "In", "Al", "Al", "Ga", "Ga", "Ga", "Ga"], "cell": [[5.809, 0.0, 0.0], [-2.925066, 11.899769, 0.0], [0.0, 0.0, 3.131851]], "positions": [[0.156354, 1.963462, 0.0], [2.764431, 2.05866, 0.0], [0.04208, 5.902285, 0.0], [2.841854, 5.997484, 0.0], [0.119503, 9.841109, 0.0], [2.72758, 9.936307, 0.0], [4.304387, 0.047599, 1.565926], [1.582036, 3.891225, 1.565926], [4.190113, 3.986423, 1.565926], [-1.306179, 7.913346, 1.565926], [1.301898, 8.008545, 1.565926], [-1.420453, 11.85217, 1.565926], [2.990452, 4.045922, 0.0], [-0.106518, 7.853848, 0.0], [1.356015, 1.903963, 1.565926], [1.527919, 9.995806, 1.565926], [4.354899, 1.070979, 0.0], [-1.470965, 10.82879, 0.0], [-0.008432, 4.878905, 1.565926], [2.892366, 7.020864, 1.565926]]}, "structure_after_relaxing_A": {"symbols": ["O", "O", "O", "O", "O", "O", "O", "O", "O", "O", "O", "O", "In", "In", "Al", "Al", "Ga", "Ga", "Ga", "Ga"], "cell": [[5.809, 0.0, 0.0], [-2.925066, 11.899769, 0.0], [0.0, 0.0, 3.135835]], "positions": [[0.190585, 1.823605, 0.0], [2.680949, 1.862334, 0.0], [0.062675, 5.76862, 0.0], [2.821259, 6.131149, 0.0], [0.202985, 10.037435, 0.0], [2.693349, 10.076164, 0.0], [4.340293, 0.046621, 1.567917], [1.477548, 3.692052, 1.567917], [4.28986, 3.853941, 1.567917], [-1.405926, 8.045828, 1.567917], [1.406386, 8.207717, 1.567917], [-1.456359, 11.853148, 1.567917], [2.943227, 3.998786, 0.0], [-0.059293, 7.900984, 0.0], [1.302342, 1.763107, 1.567917], [1.581592, 10.136662, 1.567917], [4.345082, 1.014422, 0.0], [-1.461148, 10.885347, 0.0], [0.007093, 4.787312, 1.567917], [2.876841, 7.112457, 1.567917]]}}], "superlattice": {"thicknesses_A": {"β-Al₀.₅In₀.₂₅Ga₁.₂₅O₃": 10.7, "β-Al₀.₅In₀.₅GaO₃": 11.0}, "atoms_held": [2, 5, 9, 12, 16, 19, 22, 25, 29, 32, 36, 39, 44, 47, 50, 53, 58, 61, 64, 67, 71, 74, 78, 81, 85, 88, 93, 96, 100, 103, 107, 110, 113, 116, 121, 124, 127, 130, 135, 138], "structure_before_relaxing_A": {"symbols": ["O", "O", "O", "O", "O", "O", "O", "O", "O", "O", "O", "O", "O", "O", "O", "O", "O", "O", "O", "O", "O", "O", "O", "O", "O", "O", "O", "O", "O", "O", "O", "O", "O", "O", "O", "O", "O", "O", "O", "O", "O", "O", "In", "In", "In", "In", "Ga", "Ga", "Ga", "Al", "Al", "Al", "Al", "Al", "Al", "Al", "Ga", "Ga", "Ga", "Ga", "Ga", "Ga", "Ga", "Ga", "Ga", "Ga", "Ga", "Ga", "Ga", "Ga", "O", "O", "O", "O", "O", "O", "O", "O", "O", "O", "O", "O", "O", "O", "O", "O", "O", "O", "O", "O", "O", "O", "O", "O", "O", "O", "O", "O", "O", "O", "O", "O", "O", "O", "O", "O", "O", "O", "O", "O", "O", "O", "In", "In", "In", "In", "In", "In", "In", "Al", "Al", "Al", "Al", "Al", "Al", "Al", "Ga", "Ga", "Ga", "Ga", "Ga", "Ga", "Ga", "Ga", "Ga", "Ga", "Ga", "Ga", "Ga", "Ga"], "cell": [[5.809, 0.0, 0.0], [-2.925066, 11.899769, 0.0], [0.0, 0.0, 21.666382]], "positions": [[0.168385, 1.797324, 0.0], [0.168385, 1.797324, 3.05456], [0.168385, 1.797324, 6.10912], [0.168385, 1.797324, 9.16368], [2.676492, 1.885852, 3.05456], [2.676492, 1.885852, 6.10912], [2.676492, 1.885852, 9.16368], [0.101921, 5.971237, 0.0], [0.101921, 5.971237, 3.05456], [0.101921, 5.971237, 6.10912], [0.101921, 5.971237, 9.16368], [2.877726, 6.171885, 3.05456], [2.877726, 6.171885, 6.10912], [2.877726, 6.171885, 9.16368], [0.150433, 9.895926, 0.0], [0.150433, 9.895926, 3.05456], [0.150433, 9.895926, 6.10912], [0.150433, 9.895926, 9.16368], [2.669396, 9.965384, 3.05456], [2.669396, 9.965384, 6.10912], [2.669396, 9.965384, 9.16368], [1.371706, 11.86549, 1.52728], [1.371706, 11.86549, 4.58184], [1.371706, 11.86549, 7.6364], [1.455451, 3.747541, 1.52728], [1.455451, 3.747541, 4.58184], [1.455451, 3.747541, 7.6364], [1.455451, 3.747541, 10.69096], [4.353559, 3.930125, 1.52728], [4.353559, 3.930125, 4.58184], [4.353559, 3.930125, 7.6364], [-1.253435, 7.993791, 1.52728], [-1.253435, 7.993791, 4.58184], [-1.253435, 7.993791, 7.6364], [-1.253435, 7.993791, 10.69096], [1.32142, 8.135084, 1.52728], [1.32142, 8.135084, 4.58184], [1.32142, 8.135084, 7.6364], [-1.465268, 11.826203, 1.52728], [-1.465268, 11.826203, 4.58184], [-1.465268, 11.826203, 7.6364], [-1.465268, 11.826203, 10.69096], [2.962208, 4.046652, 0.0], [2.962208, 4.046652, 3.05456], [2.962208, 4.046652, 6.10912], [2.962208, 4.046652, 9.16368], [-0.058073, 7.921743, 3.05456], [-0.058073, 7.921743, 6.10912], [-0.058073, 7.921743, 9.16368], [1.294874, 1.770727, 1.52728], [1.294874, 1.770727, 4.58184], [1.294874, 1.770727, 7.6364], [1.508386, 10.041201, 1.52728], [1.508386, 10.041201, 4.58184], [1.508386, 10.041201, 7.6364], [1.508386, 10.041201, 10.69096], [4.322955, 0.992035, 0.0], [4.322955, 0.992035, 3.05456], [4.322955, 0.992035, 6.10912], [4.322955, 0.992035, 9.16368], [-1.496774, 10.805532, 3.05456], [-1.496774, 10.805532, 6.10912], [-1.496774, 10.805532, 9.16368], [0.034747, 4.939457, 1.52728], [0.034747, 4.939457, 4.58184], [0.034747, 4.939457, 7.6364], [2.918167, 7.19427, 1.52728], [2.918167, 7.19427, 4.58184], [2.918167, 7.19427, 7.6364], [2.918167, 7.19427, 10.69096], [0.190585, 1.823605, 12.258878], [0.190585, 1.823605, 15.394713], [0.190585, 1.823605, 18.530548], [2.680949, 1.862334, 12.258878], [2.680949, 1.862334, 15.394713], [2.680949, 1.862334, 18.530548], [2.680949, 1.862334, 0.0], [0.062675, 5.76862, 12.258878], [0.062675, 5.76862, 15.394713], [0.062675, 5.76862, 18.530548], [2.821259, 6.131149, 12.258878], [2.821259, 6.131149, 15.394713], [2.821259, 6.131149, 18.530548], [2.821259, 6.131149, 0.0], [0.202985, 10.037435, 12.258878], [0.202985, 10.037435, 15.394713], [0.202985, 10.037435, 18.530548], [2.693349, 10.076164, 12.258878], [2.693349, 10.076164, 15.394713], [2.693349, 10.076164, 18.530548], [2.693349, 10.076164, 0.0], [4.340293, 0.046621, 10.69096], [4.340293, 0.046621, 13.826795], [4.340293, 0.046621, 16.96263], [4.340293, 0.046621, 20.098465], [1.477548, 3.692052, 13.826795], [1.477548, 3.692052, 16.96263], [1.477548, 3.692052, 20.098465], [4.28986, 3.853941, 10.69096], [4.28986, 3.853941, 13.826795], [4.28986, 3.853941, 16.96263], [4.28986, 3.853941, 20.098465], [-1.405926, 8.045828, 13.826795], [-1.405926, 8.045828, 16.96263], [-1.405926, 8.045828, 20.098465], [1.406386, 8.207717, 10.69096], [1.406386, 8.207717, 13.826795], [1.406386, 8.207717, 16.96263], [1.406386, 8.207717, 20.098465], [-1.456359, 11.853148, 13.826795], [-1.456359, 11.853148, 16.96263], [-1.456359, 11.853148, 20.098465], [2.943227, 3.998786, 12.258878], [2.943227, 3.998786, 15.394713], [2.943227, 3.998786, 18.530548], [-0.059293, 7.900984, 12.258878], [-0.059293, 7.900984, 15.394713], [-0.059293, 7.900984, 18.530548], [-0.059293, 7.900984, 0.0], [1.302342, 1.763107, 10.69096], [1.302342, 1.763107, 13.826795], [1.302342, 1.763107, 16.96263], [1.302342, 1.763107, 20.098465], [1.581592, 10.136662, 13.826795], [1.581592, 10.136662, 16.96263], [1.581592, 10.136662, 20.098465], [4.345082, 1.014422, 12.258878], [4.345082, 1.014422, 15.394713], [4.345082, 1.014422, 18.530548], [-1.461148, 10.885347, 12.258878], [-1.461148, 10.885347, 15.394713], [-1.461148, 10.885347, 18.530548], [-1.461148, 10.885347, 0.0], [0.007093, 4.787312, 10.69096], [0.007093, 4.787312, 13.826795], [0.007093, 4.787312, 16.96263], [0.007093, 4.787312, 20.098465], [2.876841, 7.112457, 13.826795], [2.876841, 7.112457, 16.96263], [2.876841, 7.112457, 20.098465]]}, "structure_after_relaxing_A": {"symbols": ["O", "O", "O", "O", "O", "O", "O", "O", "O", "O", "O", "O", "O", "O", "O", "O", "O", "O", "O", "O", "O", "O", "O", "O", "O", "O", "O", "O", "O", "O", "O", "O", "O", "O", "O", "O", "O", "O", "O", "O", "O", "O", "In", "In", "In", "In", "Ga", "Ga", "Ga", "Al", "Al", "Al", "Al", "Al", "Al", "Al", "Ga", "Ga", "Ga", "Ga", "Ga", "Ga", "Ga", "Ga", "Ga", "Ga", "Ga", "Ga", "Ga", "Ga", "O", "O", "O", "O", "O", "O", "O", "O", "O", "O", "O", "O", "O", "O", "O", "O", "O", "O", "O", "O", "O", "O", "O", "O", "O", "O", "O", "O", "O", "O", "O", "O", "O", "O", "O", "O", "O", "O", "O", "O", "O", "O", "In", "In", "In", "In", "In", "In", "In", "Al", "Al", "Al", "Al", "Al", "Al", "Al", "Ga", "Ga", "Ga", "Ga", "Ga", "Ga", "Ga", "Ga", "Ga", "Ga", "Ga", "Ga", "Ga", "Ga"], "cell": [[5.809, 0.0, 0.0], [-2.925066, 11.899769, 0.0], [0.0, 0.0, 21.666382]], "positions": [[0.183999, 1.810656, -0.033785], [0.172739, 1.810976, 3.05173], [0.168385, 1.797324, 6.10912], [0.177866, 1.81034, 9.176253], [2.677506, 1.874369, 3.066596], [2.676492, 1.885852, 6.10912], [2.681169, 1.875889, 9.160599], [0.093655, 5.784605, -0.059225], [0.083092, 5.950323, 3.028313], [0.101921, 5.971237, 6.10912], [0.086859, 5.953872, 9.20037], [2.844306, 6.130176, 3.082282], [2.877726, 6.171885, 6.10912], [2.847173, 6.131841, 9.149607], [0.193614, 10.016685, -0.01894], [0.157798, 9.912767, 3.06195], [0.150433, 9.895926, 6.10912], [0.156266, 9.916611, 9.157714], [2.668467, 10.002832, 3.061632], [2.669396, 9.965384, 6.10912], [2.66962, 10.015463, 9.167516], [1.393826, 11.903783, 1.518324], [1.371706, 11.86549, 4.58184], [1.374446, 11.878179, 7.639887], [1.466925, 3.716137, 1.521102], [1.455451, 3.747541, 4.58184], [1.456016, 3.748477, 7.637796], [1.468982, 3.71857, 10.709791], [4.326213, 3.884367, 1.510682], [4.353559, 3.930125, 4.58184], [4.357112, 3.935057, 7.637977], [-1.334965, 8.024909, 1.675065], [-1.253435, 7.993791, 4.58184], [-1.254537, 7.980912, 7.618952], [-1.32835, 8.022989, 10.554116], [1.357146, 8.163861, 1.609627], [1.32142, 8.135084, 4.58184], [1.327139, 8.136778, 7.63839], [-1.462992, 11.837536, 1.523956], [-1.465268, 11.826203, 4.58184], [-1.46512, 11.829782, 7.635716], [-1.459847, 11.841314, 10.710092], [2.944124, 4.02376, -0.024415], [2.96178, 4.017038, 3.058449], [2.962208, 4.046652, 6.10912], [2.964946, 4.01706, 9.166719], [-0.049326, 7.931119, 3.093827], [-0.058073, 7.921743, 6.10912], [-0.050534, 7.936915, 9.124449], [1.299287, 1.763678, 1.513906], [1.294874, 1.770727, 4.58184], [1.296503, 1.769457, 7.637106], [1.53983, 10.088189, 1.522636], [1.508386, 10.041201, 4.58184], [1.514358, 10.05796, 7.645063], [1.545184, 10.091196, 10.714342], [4.335465, 1.009143, -0.026745], [4.331745, 0.997531, 3.059422], [4.322955, 0.992035, 6.10912], [4.335534, 1.000378, 9.171753], [-1.488013, 10.812211, 3.050582], [-1.496774, 10.805532, 6.10912], [-1.485545, 10.82443, 9.176324], [0.022796, 4.859251, 1.534126], [0.034747, 4.939457, 4.58184], [0.038642, 4.9445, 7.647304], [2.895385, 7.154295, 1.566687], [2.918167, 7.19427, 4.58184], [2.918701, 7.181172, 7.639212], [2.897461, 7.157707, 10.66776], [0.185015, 1.812192, 12.271778], [0.190585, 1.823605, 15.394713], [0.188175, 1.823813, 18.522932], [2.680816, 1.874759, 12.254405], [2.680949, 1.862334, 15.394713], [2.679044, 1.859023, 18.526286], [2.67812, 1.870225, -0.017535], [0.096773, 5.784935, 12.29673], [0.062675, 5.76862, 15.394713], [0.064099, 5.771273, 18.518696], [2.867934, 6.174615, 12.242919], [2.821259, 6.131149, 15.394713], [2.827852, 6.134274, 18.531825], [2.868421, 6.166807, -0.001959], [0.194161, 10.019496, 12.257808], [0.202985, 10.037435, 15.394713], [0.204747, 10.033513, 18.519704], [2.691261, 10.02773, 12.260179], [2.693349, 10.076164, 15.394713], [2.694143, 10.064402, 18.52154], [2.689322, 10.021075, -0.019411], [4.320424, 0.007409, 10.716367], [4.338154, 0.034659, 13.829122], [4.340293, 0.046621, 16.96263], [4.338032, 0.029282, 20.083743], [1.48038, 3.690591, 13.828116], [1.477548, 3.692052, 16.96263], [1.479692, 3.689037, 20.082102], [4.324637, 3.894528, 10.721211], [4.288157, 3.85116, 13.828338], [4.28986, 3.853941, 16.96263], [4.291741, 3.841922, 20.08078], [-1.402307, 8.059276, 13.815639], [-1.405926, 8.045828, 16.96263], [-1.411074, 8.072439, 20.101196], [1.35937, 8.170493, 10.623046], [1.394091, 8.203215, 13.820688], [1.406386, 8.207717, 16.96263], [1.390634, 8.20009, 20.094654], [-1.456709, 11.850443, 13.826367], [-1.456359, 11.853148, 16.96263], [-1.459016, 11.844917, 20.082334], [2.944404, 4.029411, 12.261601], [2.943227, 3.998786, 15.394713], [2.941666, 4.001249, 18.522393], [-0.078091, 7.890549, 12.221232], [-0.059293, 7.900984, 15.394713], [-0.064362, 7.896437, 18.532343], [-0.080917, 7.888224, 0.019055], [1.300572, 1.768274, 10.720437], [1.30253, 1.764347, 13.829278], [1.302342, 1.763107, 16.96263], [1.305284, 1.759339, 20.080759], [1.572643, 10.120573, 13.835252], [1.581592, 10.136662, 16.96263], [1.57082, 10.117474, 20.079254], [4.336073, 1.009043, 12.2677], [4.345082, 1.014422, 15.394713], [4.343714, 1.014198, 18.526279], [-1.474306, 10.869098, 12.271209], [-1.461148, 10.885347, 15.394713], [-1.461435, 10.873339, 18.519385], [-1.476817, 10.861853, -0.032658], [0.024846, 4.86494, 10.699154], [0.006687, 4.781523, 13.836767], [0.007093, 4.787312, 16.96263], [0.006454, 4.776216, 20.073064], [2.876369, 7.126633, 13.828104], [2.876841, 7.112457, 16.96263], [2.87449, 7.130225, 20.090985]]}}, "run_times": ["r²SCAN relaxation of a strained layer in the DFT code, 2 runs (20 atoms): 29 to 96 s each on 16 vCPUs (AMD EPYC, Intel Xeon).", "r²SCAN bands and permittivity of a strained layer in the DFT code, 2 runs (20 atoms): 294 to 376 s each on 16 vCPUs (AMD EPYC).", "r²SCAN, HSE06, dielectric-dependent hybrid and spin–orbit levels of a strained layer in the DFT code, 2 runs (20 atoms): 62 to 109 s each on 16 vCPUs (AMD EPYC).", "r²SCAN relaxation of the superlattice (140 atoms): 87 s on 16 vCPUs (AMD EPYC)."]}